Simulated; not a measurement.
{"formula": "Ca3Ti2O7", "space_group": "Cmcm", "property": "refractive index and optical absorption", "method": {"name": "r²SCAN by independent particles, moved to HSE06's gap, without excitons, local fields, phonons or spin–orbit coupling", "program": "dft", "known_error": "In our tests on 54 crystals with direct gaps over 1.2 eV, it missed the refractive index measured below the gap by 3% on average, while Abbe numbers were about a quarter too high, and absorption near the edge was often only half the measured."}, "notes": ["The onsets share the error of HSE06's gap. In our tests on 25 oxides of early transition metals to which it gave 2 to 4 eV, HSE06 missed the measured gap, mostly an edge of absorption, by 0.4 eV on average, and was usually too wide.", "The remaining notes are on the crystal's structure and ground state.", "The gap in r²SCAN is typically 20 to 30% too narrow, by our tests."], "structure": {"cell": {"a": 19.218, "b": 5.489, "c": 5.41}, "sites": [["Ca", "4c", 0, 0.2415, 0.25], ["Ca", "8g", 0.1864, 0.2354, 0.25], ["Ti", "8g", 0.1002, 0.7469, 0.25], ["O", "4c", 0, 0.6717, 0.25], ["O", "8e", 0.0839, 0, 0], ["O", "8e", 0.3858, 0, 0], ["O", "8g", 0.1986, 0.8175, 0.25]], "relaxed_in": "r²SCAN", "starting_structure": "a calculated one from the Open Quantum Materials Database"}, "values": {"refractive_index_at_long_wavelengths": 2.12, "electronic_permittivity": 4.49, "refractive_index_at_589_nm": 2.19, "refractive_index_at_589_nm_by_polarisation": {"along a": 2.21, "along b": 2.19, "along c": 2.16}, "birefringence_at_long_wavelengths": 0.047, "birefringence_at_589_nm": 0.05, "abbe_number": 22, "onset_of_direct_absorption_at_1_per_μm_eV": 4.05, "onset_above_band_gap_eV": 0.25, "onset_of_direct_absorption_at_10_per_μm_eV": 4.58, "direct_absorption_at_589_nm_per_μm": 0, "efficiency_of_an_ideal_solar_cell_0.5_μm_thick_by_direct_absorption_percent": 0.1}, "measured": ["Measured on Ca3Ti2O7 (Cmc21): refractive index 2.16 (at 589 nm, along c).", "Measured on Ca3Ti2O7 (Cmc21): refractive index 2.22 (at 589 nm, in the basal plane)."], "ground_state": {"method": "r²SCAN", "program": "dft", "energy_above_hull_meV_per_atom": 20, "magnetic_order": "none"}, "notes_on_the_results": {"notes": ["Every transition is moved up by 1.10 eV, which makes the least direct gap 3.81 eV, as in HSE06. That is also its band gap, to within 0.02 eV.", "The transition across r²SCAN's least direct gap, at Γ, is weak: its Kane energy 2|p|²/m is 0.07 eV, as a mean over polarisations (0.00 along a, 0.00 along b and 0.22 along c). That is summed over the 2 transitions within about 0.03 eV of the lowest. The first transition at that point whose mean Kane energy is 1 eV or more lies 0.62 eV higher.", "Some polarisation reaches 1 per μm at 3.90 eV, and at 4.43 eV all of them do, a spread of 0.52 eV. By axis, it is first reached at 4.43 eV along a, 4.03 eV along b and 3.90 eV along c. In between, the strongest absorption falls back to 1.6 per μm, at 4.05 eV.", "Up to 11 eV, the mean ε₂, smoothed by 0.1 eV, has peaks of 6.9 at 6.0 eV, 4.0 at 7.2 eV and 5.5 at 9.4 eV.", "The remaining notes are on the crystal's structure and ground state.", "Another structure of this formula, one from the Materials Project in space group Cmc2_1, lies 9 meV per atom below the crystal."]}, "run_times": {"this_property": ["HSE06 single point with band energies (24 atoms, 36 k-points, bands at 4 k-points): 37 s on 16 vCPUs (AMD EPYC).", "r²SCAN single point with independent-particle optics (24 atoms, 75 k-points, 211 bands, k·p interpolation between the k-points): 1.8 min on 4 vCPUs (AMD EPYC).", "r²SCAN single point with independent-particle optics (24 atoms, 75 k-points, 1 k-point for the optics, 86 empty bands): 27 s on 4 vCPUs (AMD EPYC).", "Together these used 19 vCPU-minutes."]}}